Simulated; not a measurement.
{"formula": "LiIrPt2", "space_group": "Cmmm", "property": "optical response and colour of a metal", "method": {"name": "r²SCAN", "program": "dft", "known_error": "In our tests on 21 metals, its reflectance near 633 nm missed the measured one by 4 percentage points in the median, but by 19 to 28 in copper, TiN and AuAl₂, and in an earlier test by 38 in VN."}, "notes": ["The spectrum is that of independent particles, without local fields or spin–orbit coupling. The free electrons' damping isn't calculated, but taken as 0.1 eV. The transitions between bands are smeared by 0.1 eV, and their lifetimes, which would smooth peaks and dips, are left out.", "A reflectance is a flat surface's at normal incidence, and the colour is that of its mirror reflection in daylight. They and ε are means over polarisations. The film is free-standing and has that mean ε, and the sunlight is AM1.5G. The sphere is far smaller than the wavelength, and a value for a range is a mean over photon energy.", "The lowest plasmon is taken as the first energy at which ε₁ rises through zero with an ε₂ under 2, or under 5 if that zero is sharp."], "structure": {"cell": {"a": 5.433, "b": 7.651, "c": 2.703}, "sites": [["Li", "2a", 0, 0, 0], ["Ir", "2b", 0.5, 0, 0], ["Pt", "4f", 0.25, 0.25, 0.5]], "relaxed_in": "r²SCAN", "starting_structure": "a calculated one from the Alexandria database"}, "values": {"unscreened_plasma_energy_of_free_electrons_eV": 7.44, "least_unscreened_plasma_energy_over_polarisations_eV": 6.7, "polarisation_of_plasmon_and_onset": "along c", "lowest_plasmon_eV": null, "interband_onset_eV": null, "reflectance_percent": {"450 nm": 69, "550 nm": 75, "633 nm": 76, "650 nm": 77}, "permittivity_at_633_nm": {"ε1": -21, "ε2": 22}, "interband_ε2": {"0.5 eV": 104, "0.75 eV": 70, "1 eV": 54, "1.25 eV": 46, "1.5 eV": 34, "2 eV": 21, "3 eV": 9.7, "5 eV": 6.2}, "plasmonic_quality_−ε1/ε2_at_633_nm": 0.97, "colour_CIELAB": {"L*": 89, "a*": -1, "b*": 4, "C*": 5}, "sunlight_absorbed_by_an_opaque_piece_percent": 23, "daylight_through_a_10_nm_film_percent": 18, "width_of_hyperbolic_range_eV": 0.0, "absorption_of_a_small_sphere_in_water_um2_per_um3": {"400 to 700 nm": 13, "700 to 1350 nm": 2.2}, "mean_interband_ε2_from_800_to_2500_nm": 58}, "ground_state": {"method": "r²SCAN", "program": "dft", "energy_above_hull_meV_per_atom": 0, "magnetic_order": "none"}, "notes_on_the_results": {"notes": ["The free electrons' plasma energy is 7.44 eV (6.9 along a, 6.7 along b and 8.6 along c). The plasmon is given for light polarised along c, where the crystal conducts best. That polarisation's ε₁ first rises through zero at 8.30 eV, but with an ε₂ of 3.3 that is too damped to count as a plasmon. With such a loss a zero counts only if its width is under a fifth of its energy, and this one's width is 3.60 eV. That polarisation has no plasmon up to 24 eV.", "For light polarised along c, the ε₂ of the transitions between bands is already over 1 at 0.3 eV, the lowest energy that is looked at, so no onset is given.", "At 633 nm, depending on the polarisation, it reflects 75% along a, 74% along b and 79% along c, a contrast of 5 points.", "The absorption of a small sphere of it in water has no strong, clear peak between 0.5 and 5 eV, but rises to 84 μm² per μm³ by 5 eV. The sphere's plasmon needs ε₁ near −3.5 and a small ε₂.", "From 6.98 eV to 8 eV, the highest that is looked at, ε₁ is negative for one polarisation and positive for another. But to count as hyperbolic it has to be larger in size than ε₂ in both, and no such range is 0.05 eV wide. Within that stretch it comes nearest at 7.36 eV, where ε is 0.53 + 3.6i along a, 0.18 + 3.9i along b and −0.65 + 4.0i along c."]}, "run_times": {"this_property": ["r²SCAN single point with independent-particle optics (4 atoms, 1,024 k-points, 64 bands, k·p interpolation between the k-points): 31 s on 4 vCPUs (AMD EPYC)."]}}